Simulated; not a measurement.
{"formula": "Hf2RuPdSb2", "space_group": "I-42d", "property": "electronic permittivity and Born charges", "method": {"name": "HSE06 perturbation theory, with the ions held, on the structure from r²SCAN", "program": "dft", "known_error": "In our tests of HSE06 on 19 crystals without moments, the electronic permittivity was typically 2% from the measured one, and at worst 35% too low."}, "notes": ["The indices and the reflectance, at normal incidence, hold well below the gap and above the vibrations, and the polarisability is by Clausius and Mossotti's relation. A single permittivity is a mean over directions, and the single index and the reflectance follow from the mean electronic permittivity. The principal indices are listed lowest first, and the birefringence is their spread.", "Tensors have x along a and y in the plane of a and b, and a Born tensor is that of the atom at its site's listed position, with a row for each direction of the field.", "The structure's stability wasn't tested in HSE06.", "The values leave out spin–orbit coupling."], "caution": "Some of these results are doubtful; see the notes after them.", "structure": {"cell": {"a": 6.305, "c": 12.571}, "sites": [["Hf", "8d", 0.244, 0.25, 0.125], ["Ru", "4a", 0, 0, 0], ["Pd", "4b", 0, 0, 0.5], ["Sb", "8d", 0.7554, 0.25, 0.125]], "relaxed_in": "r²SCAN", "starting_structure": "a calculated one from the Open Quantum Materials Database"}, "values": {"electronic_permittivity": 15.1, "refractive_index": 3.88, "principal_refractive_indices": [3.873, 3.873, 3.896], "birefringence": 0.023, "reflectance_below_the_gap": 0.348, "electronic_polarisability_Å3_per_formula_unit": 24.6, "electronic_permittivity_tensor": [[15.0, 0, 0], [0, 15.0, 0], [0, 0, 15.2]], "born_charges_e": [{"site": "Hf", "mean": 3.25, "tensor": [[3.12, 0, 0], [0, 3.34, 0.43], [0, 0.59, 3.29]]}, {"site": "Ru", "mean": -6.44, "tensor": [[-6.45, 0.1, 0], [-0.1, -6.45, 0], [0, 0, -6.43]]}, {"site": "Pd", "mean": -3.12, "tensor": [[-3.1, 0.03, 0], [-0.03, -3.1, 0], [0, 0, -3.17]]}, {"site": "Sb", "mean": 1.53, "tensor": [[1.62, 0, 0], [0, 1.47, 0.16], [0, 0.28, 1.51]]}]}, "ground_state": {"method": "r²SCAN", "program": "dft", "energy_above_hull_meV_per_atom": 0, "magnetic_order": "none"}, "notes_on_the_results": {"notes": ["Those differ slightly, which adds to the error of any difference between the runs, and can by itself fail a check.", "The field's first k-mesh was too coarse, so HSE06's response is from a finer one.", "Where the gap without exact exchange is narrow or closed, as it is here, HSE06's electronic permittivity can be far off.", "The remaining notes are on the crystal's structure and ground state.", "Without spin–orbit coupling, a narrow gap in r²SCAN of a compound of Sb, Te, Hg or Tl can be too wide as well as too narrow."]}, "run_times": {"this_property": ["HSE06 single point (12 atoms, 32 k-points): 36 s on 16 vCPUs (AMD EPYC).", "HSE06 DFPT permittivity and Born charges with their ground state (12 atoms, 32 k-points): 23 min on 16 vCPUs (AMD EPYC).", "r²SCAN DFPT permittivity and Born charges with their ground state (12 atoms, 32 k-points): 7.4 min on 4 vCPUs (AMD EPYC).", "r²SCAN DFPT permittivity and Born charges with their ground state (12 atoms, 5×5×5 k-mesh, further k-points of its own for the field's response): 48 s on 16 vCPUs (AMD EPYC).", "HSE06 DFPT permittivity and Born charges with their ground state (12 atoms, 147 k-points, further k-points of its own for the field's response): 3.6 min on 32 vCPUs (AMD EPYC).", "Together these used 8.8 vCPU-hours."]}}